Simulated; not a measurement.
{"formula": "Mg4ZnO5", "space_group": "C2/m", "property": "point defect", "of": {"defect": "Mg on Zn's site"}, "method": {"name": "DD-RSH-CAM supercell at one k-point, with the atoms held where r²SCAN left them after a search in PBEsol, and corrected for its size", "program": "VASP 6.6.1, with our DFT code for the band gap and the permittivities, and pydefect 0.10.1 for the correction", "known_error": "This sort of defect wasn't checked systematically, but donors' levels deeper than 0.1 eV were 0.4 eV from measured ones on average, and anion vacancies' 0.2 eV."}, "notes": ["Charges from +2 to −2 were calculated, in a supercell of 100 atoms whose images lie 9.9 Å apart. There, at one mean-value k-point, away from Γ, VASP relaxed 16 defect structures with PBEsol, and then, with r²SCAN, the best at each charge that the defect held. A relaxation stops, often at its first step in the second functional, once it is predicted to gain under 4 meV more in the first or 8 meV in the second, and that gain is counted. One that runs out of steps may have up to 50 meV left. The size correction (after Kumagai and Oba) uses a static permittivity of 11.5 to 12.3 by axis.", "An electron that might trap itself beside it wasn't sought. This Mg has no valence electron left to give once the defect's charge is 0, so at +2 the further holes are on the host's atoms. Only the nearest neighbours are listed, so longer bonds may be left out.", "In our tests on nine oxides of Zn, Cd or main-group metals, DD-RSH-CAM's gap was always wider than the measured one, by 0.7 eV on average. So this gap may be too wide, and levels may lie nearer one edge or both than is given.", "The remaining notes are on the crystal's structure and ground state.", "The gap in r²SCAN is typically 20 to 30% too narrow, by our tests."], "caution": "Some of these results are doubtful; see the notes after them.", "structure": {"cell": {"a": 9.89, "b": 2.984, "c": 7.304, "beta": 119.53}, "sites": [["Mg", "4i", 0.2017, 0, 0.7996], ["Mg", "4i", 0.4016, 0, 0.602], ["Zn", "2a", 0, 0, 0], ["O", "2c", 0, 0, 0.5], ["O", "4i", 0.2013, 0, 0.303], ["O", "4i", 0.3974, 0, 0.1022]], "relaxed_in": "r²SCAN", "starting_structure": "a calculated one from the Alexandria database"}, "values": {"host_band_gap_eV": 7.3, "stable_charges": null, "transition_levels": [{"charges": "+2/+1", "above_valence_band_eV": null, "below_conduction_band_eV": null}, {"charges": "+1/0", "above_valence_band_eV": null, "below_conduction_band_eV": null}]}, "ground_state": {"method": "r²SCAN", "program": "our DFT code", "energy_above_hull_meV_per_atom": 18, "magnetic_order": "none"}, "notes_on_the_results": {"notes": ["VASP then ran DD-RSH-CAM on three of the defect's structures and on the perfect cell, with the atoms held. Those are the states that were stable in r²SCAN or might become so, and the hybrid hasn't tested any other charge. The valence-band top is the perfect cell's highest level, moved by r²SCAN's step from its k-point to the true top, and the gap of 7.3 eV is DD-RSH-CAM's by our DFT code. DD-RSH-CAM's share of exact exchange falls from 100% at short range to 30% at long range, which is the inverse of the crystal's electronic permittivity, and is half way between at 0.3 Å.", "The study in r²SCAN has these doubts. A hole traps itself beside it by 0.04 eV, and in the perfect crystal by 0.56 eV, so the defect hardly binds it, and the energy and levels at a charge of +1 aren't counted. The hybrid ran only on its structures, so a level beside a charge of +1 isn't settled here either.", "As the Fermi level rises through the gap, the defect's charge seems to go from +2 to +1, then 0. (+2/+1) isn't settled, and came out 0.30 eV above the valence-band top and 7.00 eV below the conduction-band bottom. (+1/0) isn't settled, and came out 0.62 eV above the valence-band top and 6.68 eV below the conduction-band bottom. No negative state was found to be stable in the gap.", "Counting from the valence-band top, the study from r²SCAN's energies, in HSE06's gap of 5.4 eV, has (+1/0) at 0.04 eV. That puts (+1/0) 5.36 eV below HSE06's conduction-band bottom. That study's energy at a charge of +1 isn't plain r²SCAN's, whose self-interaction tends to spread a carrier. The trapped hole's energy is taken from its orbital, as calculated in the same structure without that carrier. Not all of that study's levels are settled.", "At a charge of 0, it has 6 O at 2.11 Å, where Zn had 6 O at 2.13 Å. At a charge of +1, with one unpaired electron and 68% of the atoms' spin on one O, it has 6 O at 2.03 to 2.19 Å, where Zn had 6 O at 2.13 Å. At a charge of +2, it has 6 O at 1.95 to 2.17 Å, where Zn had 6 O at 2.13 Å, and lies 0.3 Å off the site, and 2 O atoms have moved 0.7 Å towards the defect's site.", "At a charge of +2, DD-RSH-CAM leaves a force of 1.7 eV/Å, net of any in the perfect cell, on an atom, so that state might gain up to some tenths of an eV by relaxing.", "That near the valence-band top, and at so high a charge, (+2/+1) may not lie in the gap at all, given the error of the correction for the cell's size."]}, "run_times": {"this_property": ["Our DFT code, r²SCAN DFPT permittivity and Born charges with their ground state (10 atoms, 108 k-points, further k-points of its own for the field's response): 9 s on 16 vCPUs (AMD EPYC).", "Our DFT code, RPA@r²SCAN dielectric matrix at one q-point with its ground state (10 atoms, 9 k-points, 842 empty bands, 150 eV screening cutoff): 15 s on 4 vCPUs (AMD EPYC).", "Our DFT code, DD-RSH-CAM single point (10 atoms, 81 k-points): 24 s on 16 vCPUs (AMD EPYC).", "Our DFT code, DD-RSH-CAM's screened stand-in single point with band energies (10 atoms, 81 k-points, bands at 4 k-points): 40 s on 16 vCPUs (AMD EPYC).", "Our DFT code, r²SCAN single point (10 atoms, 108 k-points): 5 s on 4 vCPUs (Intel Xeon 6975P-C).", "Our DFT code, HSE06 single point with band energies (10 atoms, 81 k-points, bands at 4 k-points): 25 s on 16 vCPUs (AMD EPYC).", "Our DFT code, r²SCAN single point with band energies (10 atoms, 225 k-points, bands at 4 k-points): 6 s on 4 vCPUs (AMD EPYC 9R45).", "Our DFT code, r²SCAN DFPT Γ-point phonons, permittivity and Born charges with their ground state (10 atoms, 108 k-points, further k-points of its own for the field's response): 68 s on 4 vCPUs (Intel Xeon Platinum 8488C).", "pydefect, finite-size charge corrections, 20 runs: 2 to 5 s each on 4 vCPUs (AMD EPYC), summing to 50 s.", "Its runs, timed or not, include those on the perfect crystal, and the semilocal search for the defect's structures."]}}